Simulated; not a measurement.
{"formula": "Zr2IrSi2", "space_group": "C2/m", "property": "Bader charges", "method": {"name": "r²SCAN, with Bader's analysis of the density", "program": "our DFT code", "known_error": "In our tests on over 100 crystals, our DFT code's and VASP's mean charges of an element differed by 0.01 e in the median, and by about 0.3 e at most, in perchlorates, where our DFT code's match a calculation with all the electrons."}, "notes": ["Sites are numbered by element in the order of the structure's list, and are given only where an element's atoms differ by 0.05 e or more.", "A Bader charge is not an oxidation state: in a salt it's usually smaller, and in an alloy it also counts how the atoms share the space.", "Our own script averages the atoms' charges, and gives any maximum of the density on a bond between two like atoms of a non-metal or metalloid to those atoms.", "Electrons between the atoms, as in an electride, count as an atom's unless the density has a maximum there.", "The values leave out spin–orbit coupling."], "structure": {"cell": {"a": 10.171, "b": 3.982, "c": 9.515, "beta": 118.63}, "sites": [["Zr", "4i", 0.0097, 0, 0.182], ["Zr", "4i", 0.1847, 0, 0.6019], ["Ir", "4i", 0.2775, 0, 0.1302], ["Si", "4i", 0.3655, 0, 0.9315], ["Si", "4i", 0.4812, 0, 0.6198]], "relaxed_in": "r²SCAN", "starting_structure": "a calculated one from the Alexandria database"}, "values": {"mean_charges_e": {"Zr": 1.49, "Ir": -1.97, "Si": -0.51}, "charges_of_unlike_sites_e": {"Zr1": 1.57, "Zr2": 1.41, "Si1": 0.17, "Si2": -1.18}, "mean_basin_volumes_Å3": {"Zr": 14.6, "Ir": 22.2, "Si": 16.6}}, "ground_state": {"method": "r²SCAN", "program": "our DFT code", "energy_above_hull_meV_per_atom": 38, "magnetic_order": "none"}, "notes_on_the_results": {"notes": ["The remaining notes are on the crystal's structure and ground state.", "Another structure of this formula, one from Alexandria in space group P4/mbm, lies 25 meV per atom below the crystal."]}, "run_times": {"this_property": ["Our DFT code, r²SCAN single point with Bader charges (10 atoms, 540 k-points): 25 s on 16 vCPUs (Intel Xeon)."]}}